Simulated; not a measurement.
{"formula": "Ba2YGaTe5", "space_group": "Cmc2_1", "property": "relaxed structure and ground state", "method": {"name": "revPBE", "program": "dft", "in_general": "The crystal is relaxed with density functional theory in a plane-wave PAW code, using revPBE, a GGA functional, with spin. DFT starts from a learned potential's guess (PET-MAD or PET-OMat) where that lies near the starting structure, and from the starting structure too where the guess goes far. A few collinear magnetic orders are tried wherever a moment survives, and the relaxation keeps the starting symmetry unless such an order lowers it. All this is at 0 K, for perfectly ordered crystals, without zero-point energy, spin–orbit coupling, a Hubbard U or long-range dispersion forces.", "caveats": ["Spin–orbit coupling, which is left out, may narrow or close this gap. In our tests on 257 tellurides, pooled over methods from PBE and r²SCAN to hybrids and G₀W₀, it took 0.2 eV off the gap in the median, and up to 0.6."]}, "structure": {"cell": {"a": 4.536, "b": 20.957, "c": 14.394}, "sites": [["Ba", "4a", 0, 0.1237, 0], ["Ba", "4a", 0, 0.124, 0.3629], ["Y", "4a", 0, 0.2056, 0.6607], ["Ga", "4a", 0, 0.4361, 0.2572], ["Te", "4a", 0, 0.0505, 0.649], ["Te", "4a", 0, 0.2958, 0.016], ["Te", "4a", 0, 0.312, 0.3137], ["Te", "4a", 0, 0.3496, 0.6801], ["Te", "4a", 0, 0.5021, 0.9155]], "relaxed_in": "revPBE", "starting_structure": "a measured one from the Crystallography Open Database", "before_relaxation": {"space_group": "Cmc2_1", "cell": {"a": 4.441, "b": 20.035, "c": 14.053}, "sites": [["Ba", "4a", 0, 0.1209, 0], ["Ba", "4a", 0, 0.1275, 0.3618], ["Y", "4a", 0, 0.2049, 0.6622], ["Ga", "4a", 0, 0.4413, 0.2583], ["Te", "4a", 0, 0.0449, 0.6501], ["Te", "4a", 0, 0.296, 0.0171], ["Te", "4a", 0, 0.3128, 0.3164], ["Te", "4a", 0, 0.3527, 0.6797], ["Te", "4a", 0, 0.4982, 0.919]]}}, "values": {"volume_Å3_per_atom": 38.01, "density_g_per_cm3": 5.2, "formation_energy_eV_per_atom": -1.329, "band_gap_eV": 0.59, "least_direct_gap_eV": 0.59, "magnetic_order": "none"}, "measured": ["Measured at 153 K: a = 4.441 Å, b = 20.035 Å and c = 14.053 Å (Yin et al., Inorganic Chemistry, 2012; COD 4330899). The relaxed volume is 9.4% larger. In the measured cell, the relaxed fractional coordinates put every atom within 0.12 Å of its measured place."], "notes_on_the_results": {"notes": ["Relaxed Ba₂YGaTe₅: space group Cmc2_1, 18 atoms in the primitive cell, 38.01 Å³ per atom, 5.20 g/cm³", "Neighbours: Ba1 has 8 Te (7 at 3.49 to 3.76 and 1 at 4.23 Å). Ba2 has 8 Te at 3.52 to 4.40 Å [1 more Te at 4.78 Å]. Y has 6 Te at 3.03 to 3.25 Å [YTe₆ octahedron, angles 85 to 95°]. Ga has 4 Te (1 at 2.62, 1 at 2.73 and 2 at 2.77 Å) [GaTe₄ tetrahedron, angles 102 to 116°]. Te1 has 2 Ga at 2.77 Å (110° apart), 1 Y at 3.25 Å and 2 Ba at 4.23 and 4.40 Å. Te2 has 2 Y at 3.08 Å (95° apart) and 3 Ba (2 at 3.58 and 1 at 3.62 Å). Te3 has 1 Ga at 2.73 Å, 2 Y at 3.18 Å and 3 Ba (2 at 3.76 and 1 at 4.00 Å). Te4 has 1 Y at 3.03 Å and 4 Ba (2 at 3.49 and 2 at 3.52 Å). Te5 has 1 Ga at 2.62 Å and 4 Ba (2 at 3.56 and 2 at 3.62 Å). The shortest Y–Ga distance is 3.99 Å.", "Formation energy: −1.329 eV per atom, from bcc Ba (space group Im-3m), hcp Y (space group P6_3/mmc), α-Ga (space group Cmce) and trigonal Te (space group P3_121).", "Magnetism: no moments survive from a start with parallel spins.", "Band gap (revPBE): 0.59 eV, direct, at Γ. Spin–orbit coupling, which is left out, may narrow or close this gap. In our tests on 257 tellurides, pooled over methods from PBE and r²SCAN to hybrids and G₀W₀, it took 0.2 eV off the gap in the median, and up to 0.6."]}, "run_times": {"this_calculation": ["revPBE single point, 2 runs (18 atoms): 75 s (20 k-points, spin-polarised) and 2.1 min (80 k-points) on 4 vCPUs (Intel Xeon).", "revPBE relaxation, 2 runs (18 atoms): 21 s (81 k-points, 2 steps) and 24 s (40 k-points, 8 steps) on 16 vCPUs.", "revPBE single point with band energies (18 atoms, 40 k-points, bands at 66 k-points): 46 s on 16 vCPUs (Intel Xeon).", "revPBE single point with band energies (18 atoms, 40 k-points, bands at 16 k-points): 1.7 min on 4 vCPUs (Intel Xeon).", "Together these used 44 vCPU-minutes."]}}